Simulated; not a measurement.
{"material": "amorphous As₄₀Ge₁₉Se₄₁", "family": "infrared chalcogenide glasses", "design": {"base": "Se", "second": "Ge", "second_percent": 19, "third": "As", "third_percent": 40, "fourth": null, "fourth_percent": 0}, "nominal_atomic_percent": {"As": 40.0, "Ge": 19.0, "Se": 41.0}, "method": "One cell of this glass, which learned potentials quenched from the melt and DFT then relaxed. One cell's values scatter about the glass's. The melts were cooled under a load, which was chosen to bring six trial glasses near their measured densities. So fast a quench leaves more disorder than a real glass has, and the composition may really crystallise or unmix. VASP then calculated the cells in r²SCAN+rVV10 at one k-point, without spin. A cell counts as relaxed if no force is over 0.15 eV/Å. A learned potential proposes how the ions follow a strain or a field, and directions in which it slides are pinned. That can leave one cell's modulus a fifth too high. The moduli are Voigt's averages, an upper bound. Neighbours are counted within 0.4 Å of the sum of their covalent radii but not across four-membered rings, and their means are over the atoms. The mean bond length averages each kind of bond's median. The formation energy is from the elements' crystals and molecules, whose runs had their own cutoff and k-meshes, with no correction. The electrons' responses are plain r²SCAN's. The spectrum is of independent electrons on a finer mesh, with the empty bands raised by HSE06's shift. Tauc's line is fitted where α is 100,000 to 400,000 per cm. The index is at 1550 nm, from that spectrum alone. The index leaves out the defects' absorption, below the Tauc gap or under 0.25 eV in r²SCAN. A nearly gapless cell's index can be a fifth from the others'.", "check_against_measurements": {"summary": "Against measurements on chalcogenide films and glasses, this method's mean error, and its root-mean-square error in a change, were: density 3% low and 4% (32 cases, and 1 with no value); Young's modulus 14% low and 20% (32 cases); index 7% high and 11% (18 cases); dielectric constant κ 4% high and 24% (8 cases, and 2 with no value); Tauc gap 22% low and 29% (27 cases). Over amorphous materials of all sorts, they were 1% high and 2% for 50 bond lengths, and 1% high and 13% for 53 coordination numbers. Between like materials the Tauc gap did no better than predicting no change. There were too few cases to judge dielectric constant κ. No formation energy or thermal conductivity was compared.", "properties": {"density": {"bar": "met", "least_change_taken_as_resolved": "10%"}, "Young's modulus": {"bar": "missed, with an error in a change of 20%, against a bar of 13% and 44% for predicting no change", "least_change_taken_as_resolved": "22%"}, "refractive index": {"bar": "missed, with an error in a change of 11%, against a bar of 3.5% and 22% for predicting no change", "least_change_taken_as_resolved": "13%"}, "mean bond length": {"bar": "missed, with an error in a change of 2.7% among films, against a bar of 2% and 22% for predicting no change", "least_change_taken_as_resolved": "4%"}, "mean coordination number": {"bar": "missed, with an error in a change of 13% (15% among films), against a bar of 10% and 69% for predicting no change", "least_change_taken_as_resolved": "17%"}}, "failed": {"Tauc gap, between like materials": "an error in a change of 29%, against a bar of 9% and 24% for predicting no change"}}, "atoms_in_the_cell": {"As": 40, "Ge": 19, "Se": 41}, "density_g_per_cm3": 4.477, "youngs_modulus_gpa": 18.357, "mean_coordination": 2.78, "mean_bond_length_angstrom": 2.437, "formation_energy_ev_per_atom": -0.057, "static_dielectric_constant": 11.295, "refractive_index": 3.006, "tauc_gap_ev": 1.388, "bulk_modulus_gpa": 14.868, "shear_modulus_gpa": 7.092, "electronic_dielectric_constant": 8.388, "hse06_gap_between_levels_at_gamma_ev": 0.901, "failures": [], "structure_from_the_learned_potential": {"cubic_cell_side_angstrom": 14.131, "positions_angstrom": {"As": [[7.202, 6.586, 8.74], [2.048, 3.079, 9.224], [8.859, 1.951, 2.059], [8.138, 5.513, 3.833], [1.411, 0.763, 4.789], [9.231, 7.981, 9.158], [13.983, 5.243, 14.044], [5.858, 4.591, 6.319], [3.014, 1.699, 12.751], [3.128, 5.285, 9.652], [8.574, 1.561, 4.481], [12.645, 9.594, 7.841], [11.854, 4.427, 1.025], [2.83, 13.066, 5.642], [1.363, 11.103, 5.479], [5.515, 6.883, 5.217], [12.575, 0.427, 11.211], [2.852, 13.511, 8.046], [6.372, 12.986, 8.408], [3.686, 8.199, 7.177], [11.778, 1.396, 9.015], [12.267, 2.417, 12.699], [8.193, 11.949, 9.674], [7.488, 5.047, 10.626], [8.743, 13.79, 1.071], [1.192, 3.399, 1.003], [2.968, 10.752, 11.994], [13.209, 2.678, 2.167], [4.484, 10.418, 6.38], [2.71, 5.003, 12.128], [7.062, 6.678, 12.418], [6.226, 13.776, 1.399], [7.367, 11.512, 3.663], [0.921, 13.838, 2.538], [6.498, 2.108, 1.208], [4.33, 11.543, 8.617], [0.603, 10.356, 0.372], [2.038, 8.762, 13.183], [1.257, 3.065, 11.572], [11.957, 6.035, 2.838]], "Ge": [[10.403, 4.995, 4.424], [9.041, 7.962, 11.62], [9.245, 0.903, 11.37], [6.898, 11.048, 11.77], [5.669, 0.399, 10.171], [12.546, 8.804, 11.774], [7.568, 9.735, 9.019], [13.233, 6.228, 6.348], [6.818, 9.874, 6.702], [2.381, 7.691, 5.051], [5.071, 7.298, 2.762], [14.048, 4.136, 8.449], [5.252, 4.138, 10.191], [3.519, 12.997, 0.309], [0.738, 10.669, 7.794], [13.375, 12.299, 5.279], [2.221, 5.341, 2.158], [8.407, 6.616, 1.71], [6.962, 3.454, 4.415]], "Se": [[8.023, 4.866, 7.251], [12.018, 3.71, 9.597], [4.549, 10.812, 13.812], [8.143, 11.677, 5.924], [3.294, 8.882, 3.156], [5.613, 2.294, 8.757], [13.532, 0.432, 5.977], [10.613, 2.719, 5.11], [0.636, 6.965, 1.439], [0.844, 12.66, 9.066], [14.077, 6.512, 8.545], [7.588, 8.041, 5.422], [5.158, 2.712, 3.112], [10.887, 6.469, 6.284], [6.833, 8.422, 1.609], [14.126, 8.021, 5.017], [8.179, 5.187, 13.989], [2.686, 5.348, 4.535], [3.523, 14.116, 11.166], [1.258, 12.193, 13.026], [5.836, 9.081, 10.543], [10.482, 7.739, 2.042], [4.309, 5.778, 1.105], [8.927, 10.028, 12.76], [6.14, 13.583, 3.759], [0.56, 7.771, 11.599], [11.564, 11.243, 6.447], [11.15, 6.906, 12.104], [2.678, 12.221, 2.481], [11.93, 10.39, 10.054], [10.727, 13.255, 11.884], [12.488, 10.042, 13.811], [9.477, 12.287, 2.772], [4.727, 3.504, 12.527], [9.891, 2.749, 12.674], [9.38, 1.327, 9.055], [2.155, 9.104, 8.843], [13.839, 3.935, 6.06], [7.014, 0.571, 12.143], [13.049, 12.537, 2.93], [12.611, 1.029, 0.518]]}}, "structure_relaxed_by_dft": {"cubic_cell_side_angstrom": 14.136, "positions_angstrom": {"As": [[7.09, 6.529, 8.813], [1.946, 3.092, 9.267], [8.97, 1.868, 2.051], [8.162, 5.555, 3.853], [1.39, 0.822, 4.791], [9.114, 7.963, 9.178], [14.066, 5.261, 14.018], [5.876, 4.555, 6.26], [2.888, 1.534, 12.814], [3.012, 5.265, 9.888], [8.649, 1.531, 4.488], [12.707, 9.601, 7.8], [11.886, 4.469, 0.969], [2.838, 13.112, 5.594], [1.384, 11.16, 5.408], [5.542, 6.891, 5.262], [12.573, 0.501, 11.147], [2.881, 13.575, 7.992], [6.424, 13.063, 8.351], [3.673, 8.241, 7.175], [11.706, 1.395, 8.929], [12.195, 2.542, 12.572], [8.227, 11.956, 9.623], [7.377, 5.062, 10.755], [8.795, 13.661, 1.076], [1.281, 3.438, 1.025], [3.099, 10.729, 11.925], [13.216, 2.707, 2.092], [4.501, 10.441, 6.333], [2.47, 4.829, 12.353], [7.01, 6.787, 12.499], [6.282, 13.679, 1.386], [7.273, 11.517, 3.775], [0.884, 13.91, 2.513], [6.615, 2.038, 1.136], [4.357, 11.597, 8.563], [0.69, 10.315, 0.292], [2.116, 8.726, 13.087], [1.129, 2.875, 11.619], [12.022, 6.05, 2.817]], "Ge": [[10.435, 5.022, 4.392], [9.018, 7.997, 11.651], [9.224, 0.815, 11.365], [6.897, 11.165, 11.808], [5.656, 0.35, 10.21], [12.573, 8.77, 11.714], [7.465, 9.744, 9.124], [13.233, 6.288, 6.31], [6.792, 9.852, 6.799], [2.396, 7.71, 5.051], [5.138, 7.348, 2.799], [13.992, 4.188, 8.437], [5.145, 4.098, 10.418], [3.513, 12.947, 0.32], [0.757, 10.743, 7.74], [13.364, 12.325, 5.24], [2.289, 5.383, 2.175], [8.464, 6.623, 1.719], [7.056, 3.436, 4.341]], "Se": [[7.979, 4.819, 7.332], [11.911, 3.737, 9.492], [4.459, 10.686, 13.94], [8.084, 11.723, 6.036], [3.308, 8.896, 3.155], [5.571, 2.332, 8.904], [13.518, 0.46, 5.949], [10.659, 2.755, 5.117], [0.701, 6.999, 1.397], [0.872, 12.742, 9.013], [14.039, 6.573, 8.524], [7.617, 8.035, 5.517], [5.256, 2.728, 2.994], [10.889, 6.529, 6.244], [6.913, 8.46, 1.643], [0.002, 8.036, 4.936], [8.192, 5.215, 14.009], [2.721, 5.362, 4.554], [3.539, 14.005, 11.234], [1.328, 12.168, 12.928], [5.769, 9.065, 10.725], [10.56, 7.753, 2.003], [4.387, 5.821, 1.138], [8.982, 10.074, 12.758], [6.186, 13.663, 3.76], [0.559, 7.704, 11.572], [11.562, 11.196, 6.355], [11.124, 6.907, 12.11], [2.584, 12.22, 2.475], [12.027, 10.412, 10.027], [10.815, 13.242, 11.844], [12.584, 9.997, 13.773], [9.417, 12.148, 2.789], [4.601, 3.35, 12.715], [9.803, 2.686, 12.657], [9.326, 1.248, 9.03], [2.157, 9.192, 8.841], [13.861, 4.002, 6.036], [7.012, 0.494, 12.179], [13.018, 12.637, 2.885], [12.751, 1.117, 0.344]]}}, "run_times": ["melt and quench on a learned NEP in LAMMPS, and an anneal on PET-MAD-S 1.6, 6 runs (100 atoms): 709 to 776 s each on 4 vCPUs (Intel Xeon).", "r²SCAN+rVV10 relaxation in VASP, 6 runs (100 atoms): 490 to 795 s each on 16 vCPUs (AMD EPYC, Intel Xeon).", "r²SCAN response to a field in VASP, 3 runs (100 atoms): 1,829 to 3,075 s each on 16 vCPUs (AMD EPYC).", "r²SCAN+rVV10 force constants in VASP, 3 runs (100 atoms): 627 to 755 s each on 16 vCPUs (AMD EPYC, Intel Xeon).", "r²SCAN+rVV10 elastic constants in VASP, 6 runs (100 atoms): 682 to 1,736 s each on 16 vCPUs (AMD EPYC, Intel Xeon).", "HSE06 levels in VASP, 4 runs (100 atoms): 254 to 1,642 s each on 16 vCPUs (AMD EPYC).", "r²SCAN optical spectrum in VASP, 4 runs (100 atoms): 360 to 737 s each on 16 vCPUs (AMD EPYC, Intel Xeon).", "r²SCAN response to a field in VASP, with no result: 88 s on 16 vCPUs (Intel Xeon)."]}